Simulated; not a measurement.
{"formula": "C8H14F2O5", "space_group": "P-1", "property": "orbital make-up of the electronic states", "method": {"name": "r²SCAN+rVV10, with Löwdin's projections of the states", "program": "our DFT code", "known_error": "In our tests on 61 crystals, our DFT code and VASP agreed within 0.05 eV on a centre and 1 point on a share nine times in ten, but another choice of orbitals often changes a share by 10 to 60% of itself, and typically moves a centre by 0.1 eV, or by 0.3 for an early metal's d and 0.7 for a metal's p."}, "notes": ["Our DFT code projects the states on free atoms' orbitals, made orthogonal by Löwdin's method, and our own script averages over energy, so counts and shares are approximate.", "A shell's centre is the mean energy of the middle 80% of its filled states, over all its element's atoms, and its marks are the means around their 10% and 90% points. Its count includes its share of the bonds, so a formally empty shell has one too.", "What a shell has below the lowest energy that is counted, as in the 2s bands of N, O and F, is left out, so its count can be short.", "Energies are from the valence-band top, and states are counted down to −12 eV. A shell may have gaps between its marks, so its centre is a mean and needn't be a level. Weight in a distant band can pull a mark far out, and the centre too.", "The shares of the highest filled and the lowest empty state are means over any states that are degenerate with them. Those within 0.3 eV can differ, since a flatter band nearby can outweigh that state.", "The rest of the states lies in shells that aren't named, such as most elements' outer s, or in no orbital, as between the atoms.", "The remaining notes are on the crystal's structure and ground state.", "In a crystal of molecules, the gap in r²SCAN+rVV10 was typically 35 to 45% narrower than by G₀W₀ in our tests."], "values": {"filled_shells": {"C 2p": {"electrons_per_atom": 2.6, "centre_eV": -5.15, "lower_mark_eV": -9.1, "upper_mark_eV": -1.7}, "H 1s": {"electrons_per_atom": 0.7, "centre_eV": -5.01, "lower_mark_eV": -9.9, "upper_mark_eV": -1.3}, "O 2p": {"electrons_per_atom": 4.7, "centre_eV": -3.48, "lower_mark_eV": -8.3, "upper_mark_eV": -0.5}, "F 2p": {"electrons_per_atom": 5.3, "centre_eV": -5.09, "lower_mark_eV": -8.7, "upper_mark_eV": -3.1}}, "shares_within_0.3_eV_of_the_valence_band_top_percent": {"O 2p": 66, "C 2p": 22, "H 1s": 8, "F 2p": 1, "the rest": 3}, "shares_within_0.3_eV_of_the_conduction_band_bottom_percent": {"H 1s": 32, "C 2p": 26, "O 2p": 3, "F 2p": 2, "the rest": 37}, "shares_of_the_highest_filled_state_percent": {"O 2p": 67, "C 2p": 22, "H 1s": 6, "F 2p": 1, "the rest": 3}, "shares_of_the_lowest_empty_state_percent": {"C 2p": 33, "H 1s": 28, "F 2p": 3, "O 2p": 3, "the rest": 32}}, "structure": {"cell": {"a": 6.67, "b": 8.357, "c": 9.259, "alpha": 82.47, "beta": 71.98, "gamma": 78.32}, "sites": [["C", "2i", 0.0125, 0.3342, 0.2963], ["C", "2i", 0.0514, 0.7277, 0.5387], ["C", "2i", 0.2633, 0.1723, 0.8744], ["C", "2i", 0.3381, 0.3188, 0.9098], ["C", "2i", 0.3579, 0.9285, 0.7195], ["C", "2i", 0.3613, 0.7167, 0.3282], ["C", "2i", 0.4435, 0.0589, 0.7707], ["C", "2i", 0.456, 0.4057, 0.7615], ["H", "2i", 0.0255, 0.4637, 0.284], ["H", "2i", 0.0596, 0.2936, 0.5198], ["H", "2i", 0.0551, 0.8594, 0.5273], ["H", "2i", 0.1039, 0.6826, 0.7589], ["H", "2i", 0.1676, 0.2659, 0.238], ["H", "2i", 0.1964, 0.4032, 0.9703], ["H", "2i", 0.249, 0.7717, 0.2627], ["H", "2i", 0.2512, 0.9863, 0.6513], ["H", "2i", 0.2657, 0.8643, 0.8212], ["H", "2i", 0.3496, 0.4521, 0.6904], ["H", "2i", 0.4434, 0.9984, 0.1657], ["H", "2i", 0.4573, 0.3752, 0.2796], ["H", "2i", 0.4877, 0.1801, 0.4689], ["H", "2i", 0.4915, 0.3487, 0.0497], ["O", "2i", 0.2623, 0.6417, 0.4658], ["O", "2i", 0.4536, 0.846, 0.3607], ["O", "2i", 0.4752, 0.2575, 1.0004], ["O", "2i", 0.4675, 0.4658, 0.199], ["O", "2i", 0.4709, 0.184, 0.367], ["F", "2i", 0.1038, 0.2305, 0.8057], ["F", "2i", 0.1725, 0.086, 0.0059]], "relaxed_in": "r²SCAN+rVV10", "starting_structure": "a measured one from the Crystallography Open Database"}, "ground_state": {"method": "r²SCAN+rVV10", "program": "our DFT code", "energy_above_hull_meV_per_atom": 234, "magnetic_order": "none"}, "notes_on_the_results": {"notes": ["The remaining notes are on the crystal's structure and ground state.", "Its volume ends 5% smaller than in the measured structure from which it began. The calculation leaves out thermal and zero-point expansion."]}, "run_times": {"this_property": ["Our DFT code, r²SCAN+rVV10 single point with density of states (58 atoms, 36 k-points, 441-point k-mesh for the density of states): 1.8 min on 16 vCPUs (AMD EPYC)."]}}